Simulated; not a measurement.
{"formula": "AcAlMoO6", "space_group": "P312", "property": "effective masses", "method": {"name": "r²SCAN without spin–orbit coupling or phonons, as the bare bands' conductivity masses, averaged over each edge's carriers at 300 K", "program": "The DFT code and BoltzTraP2 26.3.1", "known_error": "In our tests against HSE06 with spin–orbit coupling, r²SCAN's mean masses were 8% off for the electrons of 12 semiconductors and 13% off for the holes of nine, which were mostly too light."}, "notes": ["A carrier's mass is the harmonic mean over directions.", "The distance to the next band is the least at one k-point, among the states within 0.1 eV of the edge.", "Spin–orbit coupling on its heavy atoms can change the masses markedly.", "The remaining notes are on the crystal's structure and ground state.", "The gap in r²SCAN is typically 20 to 30% too narrow, by our tests."], "values": {"electron_mass_mₑ": 1.5, "electron_masses_by_direction_mₑ": {"in the ab plane": 1.3, "along c": 1.9}, "electron_density_of_states_mass_mₑ": 1.4, "effective_density_of_conduction_states_at_300_K_per_cm3": 4.2e+19, "conduction_bottom_at": "Γ", "distance_to_the_next_conduction_band_eV": 0.6, "hole_mass_mₑ": 2.0, "hole_masses_by_direction_mₑ": {"in the ab plane": 3.0, "along c": 1.2}, "hole_density_of_states_mass_mₑ": 2.0, "effective_density_of_valence_states_at_300_K_per_cm3": 7e+19, "valence_top_at": "Γ", "distance_to_the_next_valence_band_eV": 0.35}, "structure": {"cell": {"a": 5.087, "c": 5.333}, "sites": [["Al", "1a", 0, 0, 0], ["Ac", "1d", "1/3", "2/3", 0.5], ["Mo", "1e", "2/3", "1/3", 0], ["O", "6l", 0.3315, 0.0544, 0.798]], "relaxed_in": "r²SCAN", "starting_structure": "a calculated one from the Alexandria database"}, "ground_state": {"method": "r²SCAN", "program": "dft", "energy_above_hull_meV_per_atom": 53, "magnetic_order": "none"}, "run_times": {"this_property": ["r²SCAN single point with band energies, 3 runs (9 atoms, 81 k-points): from 7 s (bands at 15 k-points) to 15 s (bands at 65 k-points) on 4 vCPUs, summing to 36 s.", "r²SCAN single point with band energies, 2 runs (9 atoms, 81 k-points, bands at 320 k-points): 16 to 19 s each on 16 vCPUs (Intel Xeon).", "BoltzTraP2, band interpolation and Boltzmann transport (9 atoms, 4 bands, 168 irreducible k-points): 7 s on 4 vCPUs (AMD EPYC).", "Together these used 12 vCPU-minutes."]}}